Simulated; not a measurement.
{"material": "P4mm BaTiO₃(100) on Im-3m Fe(100)", "what": "A dielectric film's permittivity, and the inverse capacitance of its ideal interface, calculated in r²SCAN+rVV10", "check_against_measurements": "The interface capacitance from this method failed its check against measurements, so it is only an ideal, abrupt interface's and shouldn't be taken for a real device's. On six measured capacitors it did worse than guessing, being about 60 m²/F too low for two of amorphous Al₂O₃, for which sapphire stood in, and from 7 too low to 9 too high for the others. The permittivities were far better than guessing, but also missed the bars that were set beforehand: the static one through a few crystals with soft modes, and the electronic one narrowly.", "cell": {"method": "Both lattices are from r²SCAN+rVV10 in VASP, and the electrode is strained to fit the film. This is the pair's smallest fit, whose faces needn't be those that would grow. The learned potential PET-MAD, with D3's dispersion, relaxed 32 placings and chose the endings and how the two lie. The potential has no spin, so it held the electrode rigid, with stand-ins for any Fe or Co. r²SCAN+rVV10 in our DFT code then relaxed the stack to 0.01 eV/Å, within any symmetry that it nearly had, and with the electrode's last 3 Å held where that potential left it. In DFT the electrode started as a ferromagnet. It wasn't searched for unstable modes, and nothing tests whether the two would react.", "film": {"bulk_lattice_lengths_A": [3.976, 3.976, 4.038], "atoms": 30, "thickness_between_outer_atoms_A": 21.8, "plane_at_the_interface_before_relaxing": "1 Ti and 2 O"}, "electrode": {"bulk_lattice_lengths_A": [2.855, 2.855, 2.855], "atoms": 14, "thickness_between_outer_atoms_A": 8.6, "plane_at_the_interface_before_relaxing": "2 Fe", "strain_in_the_plane": "+0.0% and −1.5%"}, "shortest_distance_across": "1.91 Å, from the electrode's Fe to the film's O"}, "with_frozen_ions": {"method": "r²SCAN+rVV10, with electrons and then holes drawn in by a charged sheet over the film. The ions are frozen.", "program": "our DFT code", "no_value": "The gate changed the filling of the film's own levels by more than our limit, which is 2% of the added carriers, with both electrons and holes. That says nothing of a real stack's leakage, since this functional's gaps are too narrow and the levels may belong to the film's cut faces."}, "bulk_crystal": {"method": "The dielectric response of the film's bulk crystal in r²SCAN+rVV10, along the film's normal, at 0 K and in a fixed cell", "program": "our DFT code", "known_error": "Against measurements, the electronic value was 5% too high on average (41 crystals). The static one was a median of 5% off (43), but up to 60% too high where a mode is soft, and over three times too high in rutile.", "why_null": "The crystal has an unstable mode at 0 K, and so no static permittivity.", "pressure_at_this_lattice_GPa": 0.0, "static_permittivity": null, "electronic_permittivity": 5.81}, "structure": {"about": "As relaxed above. The first 30 atoms are the film's.", "cell_in_the_plane_A": [[3.976, 0.0], [0.0, 4.038]], "symbols": "Ba O Ti O O Ba O Ti O O Ba O Ti O O Ba O Ti O O Ba O Ti O O Ba O Ti O O Fe Fe Fe Fe Fe Fe Fe Fe Fe Fe Fe Fe Fe Fe", "positions_A": "0.00 0.02 38.31; 1.99 1.97 38.36; 1.99 2.08 36.46; 1.99 3.97 36.45; 3.98 1.98 36.44; 0.00 0.01 34.40; 1.99 1.97 34.42; 1.99 2.10 32.45; 1.99 3.95 32.44; 0.00 1.97 32.44; 0.00 0.02 30.45; 1.99 1.97 30.45; 1.99 2.10 28.47; 1.99 3.94 28.47; 0.00 1.97 28.47; 0.00 0.02 26.48; 1.99 1.97 26.48; 1.99 2.10 24.50; 1.99 3.94 24.50; 0.00 1.97 24.50; 0.00 0.01 22.51; 1.99 1.97 22.51; 1.99 2.09 20.53; 1.99 3.95 20.52; 0.00 1.97 20.52; 3.98 4.03 18.54; 1.99 1.98 18.55; 1.99 2.00 16.57; 1.99 4.02 16.54; 0.00 2.00 16.54; 1.99 4.02 6.00; 1.99 2.00 7.44; 1.99 4.02 8.88; 1.99 2.00 10.32; 1.99 4.02 11.77; 1.99 2.00 13.24; 1.99 4.02 14.64; 0.00 2.00 6.00; 0.00 4.02 7.44; 0.00 2.00 8.88; 0.00 4.02 10.32; 0.00 2.00 11.77; 0.00 4.02 13.16; 0.00 2.00 14.63"}, "run_times": ["structure search with the learned potential PET-MAD and D3 (44 atoms): 141 s on 16 vCPUs (AMD EPYC).", "r²SCAN+rVV10 relaxation of the stack in our DFT code (44 atoms): 274 s on 16 vCPUs (AMD EPYC).", "r²SCAN+rVV10 gating of the stack with frozen ions in our DFT code, 2 runs (44 atoms): 389 to 404 s each on 16 vCPUs (AMD EPYC).", "r²SCAN+rVV10 dielectric response of the bulk crystal in our DFT code (5 atoms): 34 s on 16 vCPUs (AMD EPYC)."]}